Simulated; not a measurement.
{"formula": "Zn2SiO4", "space_group": "Pnma", "property": "point defect", "of": {"defect": "Li on Zn's site"}, "method": {"name": "DD-RSH-CAM supercell at one k-point, with the atoms held where r²SCAN left them after a search in PBEsol, and corrected for its size", "program": "VASP 6.6.1, with our DFT code for the band gap and the permittivities, and pydefect 0.10.1 for the correction", "known_error": "Four deep acceptors' levels were 0.4 to 1.2 eV deeper than measured."}, "notes": ["Charges from +1 to −1 were calculated, in a supercell of 112 atoms whose images lie 12.1 Å apart. There, at one mean-value k-point, away from Γ, VASP relaxed nine defect structures with PBEsol, and then, with r²SCAN, the best at each charge that the defect held. A relaxation stops, often at its first step in the second functional, once it is predicted to gain under 4 meV more in the first or 8 meV in the second, and that gain is counted. One that runs out of steps may have up to 50 meV left. The size correction (after Kumagai and Oba) uses a static permittivity of 6.2 to 6.8 by axis.", "VASP then ran DD-RSH-CAM on four of the defect's structures and on the perfect cell, with the atoms held. Those are the states that were stable in r²SCAN or might become so, and the hybrid hasn't tested any other charge. The valence-band top is the perfect cell's highest level, moved by r²SCAN's step from its k-point to the true top, and the gap of 7.1 eV is DD-RSH-CAM's by our DFT code. DD-RSH-CAM's share of exact exchange falls from 100% at short range to 33% at long range, which is the inverse of the crystal's electronic permittivity, and is half way between at 0.3 Å.", "This Li has no valence electron left to give once the defect's charge is −1, so at +1 the further holes are on the host's atoms. Only the nearest neighbours are listed, so longer bonds may be left out.", "The remaining notes are on the crystal's structure and ground state.", "The measured crystal that matches it was made under high pressure, and may be only metastable at normal pressure.", "A real form can lie above another if it is made at high pressure or temperature. DFT can also misrank two forms, as r²SCAN puts rutile above anatase, and hcp Co above bcc.", "The gap in r²SCAN is typically 20 to 30% too narrow, by our tests."], "caution": "Some of these results are doubtful; see the notes after them.", "structure": {"cell": {"a": 10.279, "b": 6.657, "c": 5.064}, "sites": [["Zn", "8d", 0.156, 0.0004, 0.1755], ["Si", "4c", 0.4079, 0.25, 0.1767], ["O", "4c", 0.0606, 0.25, 0.2383], ["O", "4c", 0.3878, 0.25, 0.8567], ["O", "8d", 0.1629, 0.5497, 0.795]], "relaxed_in": "r²SCAN", "starting_structure": "a measured one from the Crystallography Open Database"}, "values": {"host_band_gap_eV": 7.05, "stable_charges": [1, 0, -1], "further_charges_may_be_stable": true, "transition_levels": [{"charges": "+1/0", "above_valence_band_eV": 0.39, "below_conduction_band_eV": 6.66}, {"charges": "0/-1", "above_valence_band_eV": 2.5, "below_conduction_band_eV": 4.56}]}, "ground_state": {"method": "r²SCAN", "program": "our DFT code", "energy_above_hull_meV_per_atom": 14, "magnetic_order": "none"}, "notes_on_the_results": {"notes": ["As the Fermi level rises through the gap, the defect's charge goes from +1 to 0, then −1. (+1/0) lies 0.39 eV above the valence-band top and 6.66 eV below the conduction-band bottom. (0/−1) lies 2.50 eV above the valence-band top and 4.56 eV below the conduction-band bottom.", "Counting from the valence-band top, the study from r²SCAN's energies, in HSE06's gap of 4.7 eV, has (0/−1) at 1.49 eV. That puts (0/−1) 3.22 eV below HSE06's conduction-band bottom. That study's energy at a charge of 0 isn't plain r²SCAN's, whose self-interaction tends to spread a carrier. The trapped hole's energy is taken from its orbital, as calculated in the same structure without that carrier.", "At a charge of −1, it has 4 O at 1.97 Å, where Zn had 4 O at 1.96 to 1.98 Å. At a charge of 0, with one unpaired electron and 76% of the atoms' spin on one O, it has 4 O at 1.92 to 2.10 Å, where Zn had 4 O at 1.96 to 1.98 Å. At a charge of +1, it has 4 O at 1.88 to 2.02 Å, where Zn had 4 O at 1.96 to 1.98 Å, and lies 0.3 Å off the site.", "At a charge of 0, DD-RSH-CAM leaves a force of 1.8 eV/Å, net of any in the perfect cell, on an atom, so that state might gain up to some tenths of an eV by relaxing. With self-interaction taken out, the study in r²SCAN traps a hole 1.49 eV from the valence-band top, at a charge of 0. Methods can differ by half an eV or more on such a carrier, even on one structure.", "No starting structure put a second hole into the first one's distortion, so a state with two may lie lower than any here, which would deepen its level or add one.", "In the study in r²SCAN, the last hole at a charge of +1 is bound hardly more deeply, if at all, than one that traps itself in the perfect crystal, which gains 0.57 eV with its self-interaction avoided. So it may belong or pass to the host, and that charge may not be stable. In our tests on nine oxides of Zn, Cd or main-group metals, DD-RSH-CAM's gap was always wider than the measured one, by 0.7 eV on average. So this gap may be too wide, and levels may lie nearer one edge or both than is given.", "The remaining notes are on the crystal's structure and ground state.", "The crystal lies 14 meV per atom above another structure of this formula, a measured one (COD 9007627) in space group R-3."]}, "run_times": {"this_property": ["Our DFT code, r²SCAN DFPT permittivity and Born charges with their ground state (28 atoms, 36 k-points, further k-points of its own for the field's response): 27 s on 16 vCPUs (AMD EPYC).", "Our DFT code, RPA@r²SCAN dielectric matrix at one q-point with its ground state (28 atoms, 2 k-points, 1,446 empty bands, 150 eV screening cutoff): 46 s on 16 vCPUs (AMD EPYC).", "Our DFT code, DD-RSH-CAM single point (28 atoms, 18 k-points): 70 s on 16 vCPUs (AMD EPYC).", "Our DFT code, r²SCAN single point (28 atoms, 36 k-points): 15 s on 4 vCPUs (AMD EPYC).", "Our DFT code, HSE06 single point (28 atoms, 18 k-points): 49 s on 16 vCPUs (AMD EPYC).", "Our DFT code, r²SCAN single point with band energies (28 atoms, 64 k-points, bands at 4 k-points): 20 s on 4 vCPUs (AMD EPYC).", "Our DFT code, r²SCAN DFPT Γ-point phonons, permittivity and Born charges with their ground state (28 atoms, 36 k-points, further k-points of its own for the field's response): 82 s on 16 vCPUs (AMD EPYC).", "pydefect, finite-size charge corrections, 17 runs: 2 to 4 s each on 4 vCPUs (AMD EPYC), summing to 46 s.", "Its runs, timed or not, include those on the perfect crystal, and the semilocal search for the defect's structures."]}}